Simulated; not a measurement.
{"fragment": "Ta(CH3)Cl4", "formula": "TaCH3Cl4", "face": "Al₃Ta(110)", "about": "Part of a network of reactions for the thermal atomic layer deposition of Al3Ta on itself. The slab was cut from the crystal at rev-vdW-DF2's lattice (a = 3.846, c = 8.550 Å), and is 8.1 Å thick, with its lowest 57% of atoms held and Al outermost. In rev-vdW-DF2 it had the lowest surface energy of 23 endings of 9 low-index faces that aren't polar, each in its smallest cell, at chemical potentials midway between those of the film's equilibria with its two neighbouring solids. In rev-vdW-DF2's tests of this slab with Cl, CO and an adatom, a finer k-mesh than the energies' moved an energy of adsorption by up to 0.01 eV (0.7%), a wider cell (where the site was the same) by 0.01 eV (0.6%), and more held layers by 0.04 eV (2.3%), where the percentages are of those energies' mean size.", "method": "Plane-wave PAW DFT. rev-vdW-DF2 made the structures and vibrations, from starts that learned potentials proposed, and r²SCAN+rVV10, optB88-vdW and RPBE are single points on those structures. optB88-vdW is close kin to rev-vdW-DF2, so their agreement shows little, and RPBE has no dispersion, so it binds large fragments too weakly. A star marks what is adsorbed. Each fragment is alone in its cell on a clean face, where a film that grows is crowded and rough. Energies are electronic, with no zero-point energy unless they say so. The slab is Al66Ta18, with its lowest 48 atoms held, in a cell of 1.40 nm² by 25 Å, with a dipole correction. Its k-mesh is 2×2 shifted for structures and 3×3 for energies, which are extrapolated from a Gaussian smearing of 0.2 eV. Each energy had a search for lower electronic states. rev-vdW-DF2's also tested for a magnet, and the other methods have spin only where it found one. Free molecules and solids were relaxed in rev-vdW-DF2 too, in cells and meshes of their own, and each method has one cutoff for them and the slab. Atoms count as bonded within 1.22 times the sum of their covalent radii plus 0.1 Å, and hollows of different stacking aren't told apart. Wavenumbers are with the slab held still, so by the reduced mass the stretch of a bond to one of its atoms is too low, by up to about half where that atom is much the lighter.", "search": "The learned potential PET-MAD relaxed 112 starts, which were made by docking it at random sites. It then tried 96 changes to the lowest. Another learned potential relaxed 144 more starts. DFT relaxed 3 of the proposed structures.", "known_errors": ["Against 9 binding energies of H, O and small molecules on Ru, Rh and Ir, derived from measurements, the mean absolute error was 0.33 eV (29% of the mean size) in rev-vdW-DF2, 0.49 (43%) in r²SCAN+rVV10, 0.33 (29%) in optB88-vdW and 0.29 (25%) in RPBE. In rev-vdW-DF2, all of them were too strong. RPBE's error is mostly that of NH₃ and two alkanes, which it binds too weakly or not at all. In rev-vdW-DF2, 7 differences between them of over 0.2 eV (0.61 on average) were 25% off, and 100% had the right sign. So rev-vdW-DF2 missed our pass mark (0.2 eV and 25%, with differences under 50% off and 85% right in sign). Trends between faces are barely tested. No measured case had a halogen, a precursor or a large ligand, or was on Mo or a compound.", "In all 26 whole reactions that were checked against tabulated enthalpies (of metal halides, carbonyls and RuO₄), all four methods put the way from the gaseous precursor to the film too far uphill, by a mean 1.6 to 1.9 eV a molecule (47% to 57% of the mean size). Their spread doesn't show this error, and how it's shared among the steps is unknown.", "A random 75 early fragments were searched again, about three times as hard and from another seed. In rev-vdW-DF2 that found a state over 0.1 eV lower (3% of a mean formation energy) in 6 of them, by at most 0.8 eV. The larger ones among them had had about 50 to 65 starts on PET-MAD, where later ones have 112."], "first_starts_that_became_something_else_on_PET-MAD": {"Ta(CH3)Cl3* + Cl*": 27}, "formation_energy_eV": {"reaction": "Ta(solid) + CH4(g) + 4 HCl(g) → Ta(CH3)Cl4* + 2.5 H2(g)", "rev-vdW-DF2": -4.45, "r²SCAN+rVV10": -4.83, "optB88-vdW": -4.79, "RPBE": -2.83, "range": "2.00 eV, 47% of their mean size (0.38 eV without RPBE)", "signs": "agree"}, "in_rev-vdW-DF2": {"bonded": "Ta to 4 Al and 1 Ta; Cl to 1 Al (×4)", "bonds_to_the_slab_Å": {"Ta1–Ta(s)": [3.01], "Ta1–Al(s)": [3.1, 3.1, 3.11, 3.11], "Cl6–Al(s)": [2.33], "Cl7–Al(s)": [2.33], "Cl8–Al(s)": [2.33], "Cl9–Al(s)": [2.33]}, "own_bonds_Å": {"Ta1–C2": 2.27, "C2–H3": 1.1, "C2–H4": 1.1, "C2–H5": 1.1, "Ta1–Cl6": 2.5, "Ta1–Cl7": 2.51, "Ta1–Cl8": 2.51, "Ta1–Cl9": 2.51}, "bader_charge_e": -1.78, "bader_charges_e": {"Ta1": 1.59, "C2": -0.37, "H3": -0.01, "H4": -0.01, "H5": -0.01, "Cl6": -0.74, "Cl7": -0.75, "Cl8": -0.74, "Cl9": -0.75}, "work_function_eV": {"clean": 4.01, "with_it": 4.56}, "d_band_centre_of_the_bonded_atoms_when_clean_eV": 0.47, "moment_of_the_cell_μB": 0.66, "largest_move_of_a_slab_atom_Å": 0.1, "poses_and_their_eV_above_it_on_the_structures_mesh": [["Ta to 4 Al and 1 Ta; Cl to 1 Al (×4)", 0.0], ["Ta to 4 Al and 1 Ta; C to 1 Al; Cl to 1 Al (×3)", 0.15], ["Ta to 5 Al; Cl to 1 Al (×4)", 0.22]], "structure_Å": "Ta1 0.00 0.00 1.83; C2 -0.01 0.09 4.10; H3 0.88 -0.41 4.52; H4 0.00 1.13 4.44; H5 -0.91 -0.39 4.51; Cl6 1.73 1.74 2.36; Cl7 1.69 -1.78 2.36; Cl8 -1.73 1.74 2.35; Cl9 -1.68 -1.78 2.37; Ta(s) 0.00 -0.01 -1.18; Al(s) 1.40 -2.17 0.08; Al(s) -1.40 2.15 0.08; Al(s) -1.40 -2.17 0.08; Al(s) 1.40 2.15 0.08"}, "run_times": ["a search for a fragment's poses with the learned potential PET-MAD (93 atoms): 746 s on 16 vCPUs (AMD EPYC).", "relaxations with a learned potential, and not DFT (93 atoms): 20 s on one shared H100.", "rev-vdW-DF2 relaxation of a slab, 4 runs (84 to 93 atoms): 35 to 484 s each on 16 vCPUs (AMD EPYC, Intel Xeon).", "rev-vdW-DF2 single point on a slab, with a search for lower electronic states, 3 runs (84 to 93 atoms): 18 to 240 s each on 16 vCPUs (AMD EPYC).", "r²SCAN+rVV10 single point on a slab, with a search for lower electronic states, 2 runs (84 to 93 atoms): 126 to 237 s each on 16 vCPUs (AMD EPYC).", "optB88-vdW single point on a slab, with a search for lower electronic states, 2 runs (84 to 93 atoms): 29 to 305 s each on 16 vCPUs (AMD EPYC, Intel Xeon).", "RPBE single point on a slab, with a search for lower electronic states, 2 runs (84 to 93 atoms): 28 to 138 s each on 16 vCPUs (AMD EPYC).", "rev-vdW-DF2 force constants of an adsorbate by finite differences in the DFT code, 2 runs (93 atoms): 1,321 to 1,866 s each on 16 vCPUs (AMD EPYC, Intel Xeon)."]}